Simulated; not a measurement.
{"formula": "Ba4InNbO8", "space_group": "Cmmm", "property": "refractive index and optical absorption", "method": {"name": "r²SCAN by independent particles, moved to HSE06's gap, without excitons, local fields, phonons or spin–orbit coupling", "program": "dft", "known_error": "In our tests on 54 crystals with direct gaps over 1.2 eV, it missed the refractive index measured below the gap by 3% on average, while Abbe numbers were about a quarter too high, and absorption near the edge was often only half the measured."}, "notes": ["The onsets share the error of HSE06's gap. In our tests on 35 oxides of early transition metals to which it gave over 4 eV, HSE06's gap was always wider than the measured one, mostly an edge of absorption, by 1.0 eV on average.", "Coordinates of k are in the reciprocal axes of the conventional cell.", "The remaining notes are on the crystal's structure and ground state.", "In a wide-gap oxide of Ti, V, Nb, Ta, Mo or W, the gap in r²SCAN is typically 0 to 15% below the measured edge of absorption, by our tests."], "values": {"refractive_index_at_long_wavelengths": 2.01, "electronic_permittivity": 4.03, "refractive_index_at_589_nm": 2.05, "refractive_index_at_589_nm_by_polarisation": {"along a": 2.04, "along b": 2.08, "along c": 2.04}, "birefringence_at_long_wavelengths": 0.035, "birefringence_at_589_nm": 0.039, "abbe_number": 32, "onset_of_direct_absorption_at_1_per_μm_eV": 4.92, "onset_above_band_gap_eV": 0.32, "onset_of_direct_absorption_at_10_per_μm_eV": 5.14, "direct_absorption_at_589_nm_per_μm": 0, "efficiency_of_an_ideal_solar_cell_0.5_μm_thick_by_direct_absorption_percent": 0.0}, "structure": {"cell": {"a": 5.885, "b": 13.357, "c": 5.899}, "sites": [["Ba", "4i", 0, 0.3535, 0], ["Ba", "4j", 0, 0.1455, 0.5], ["In", "2a", 0, 0, 0], ["Nb", "2c", 0.5, 0, 0.5], ["O", "4i", 0, 0.161, 0], ["O", "4j", 0, 0.3482, 0.5], ["O", "8o", 0.261, 0, 0.2637]], "relaxed_in": "r²SCAN", "starting_structure": "a guess, made by putting other elements into another crystal's structure, and relaxing or resizing it with learned potentials"}, "ground_state": {"method": "r²SCAN", "program": "dft", "energy_above_hull_meV_per_atom": 0, "magnetic_order": "none"}, "notes_on_the_results": {"notes": ["Every transition is moved up by 0.99 eV, which makes the least direct gap 4.74 eV, as in HSE06. The band gap in HSE06 is 4.60 eV, and without phonons nothing is absorbed between the two.", "The transition across r²SCAN's least direct gap, at the zone-boundary point k = (0, 0, 0.5), is forbidden or nearly so: its Kane energy 2|p|²/m is under 0.01 eV. The first transition at that point whose mean Kane energy is 1 eV or more lies 1.54 eV higher.", "The polarisations' onsets lie close together: their spread, from where one reaches 1 per μm to where all do, is 0.05 eV.", "Up to 12 eV, the mean ε₂, smoothed, has peaks of 5.2 at 6.6 eV and 4.9 at 9.5 eV."]}, "run_times": {"this_property": ["HSE06 single point with band energies (14 atoms, 36 k-points, bands at 5 k-points): 12 s on 16 vCPUs (AMD EPYC).", "r²SCAN single point with independent-particle optics, 2 runs (14 atoms, 96 k-points): 13 s (1 k-point for the optics, 52 empty bands) and 8.8 min (73 empty bands) on 4 vCPUs (AMD EPYC).", "Together these used 39 vCPU-minutes."]}}